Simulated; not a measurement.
{"formula": "MgZnSnF6", "space_group": "P312", "property": "spin–orbit splittings at the band edges", "method": {"name": "r²SCAN with spin–orbit coupling", "program": "dft", "known_error": "In our tests on 11 semiconductors with no atom heavier than tellurium, r²SCAN's split-off energies were typically 5% under the measured ones (in Carrier and Wei, arXiv:cond-mat/0403409), while its gaps are usually too narrow, and its spin splittings have had only one test against measurement (Sakano et al., arXiv:1205.3005)."}, "notes": ["The bands, and so the gap, were made self-consistent with spin–orbit coupling, with no atom moved.", "Coordinates of k are in the reciprocal axes of the conventional cell.", "The remaining notes are on the crystal's structure and ground state.", "The gap of a halide in r²SCAN is typically 25 to 35% too narrow, by our tests."], "structure": {"cell": {"a": 5.294, "c": 5.104}, "sites": [["Mg", "1a", 0, 0, 0], ["Zn", "1c", "1/3", "2/3", 0], ["Sn", "1f", "2/3", "1/3", 0.5], ["F", "6l", 0.0284, 0.3273, 0.2137]], "relaxed_in": "r²SCAN", "starting_structure": "a calculated one from the Alexandria database"}, "values": {"r²SCAN_gap_without_the_coupling_eV": 4.05, "r²SCAN_gap_with_the_coupling_eV": 4.02, "valence_top_at": "near k = (0.66, −0.33, 0.19)", "conduction_bottom_at": "A", "valence_spin_splitting_meV": 0, "conduction_spin_splitting_meV": 0, "conduction_spin_splitting_coefficient_α_eV_Å": 0.07}, "ground_state": {"method": "r²SCAN", "program": "dft", "energy_above_hull_meV_per_atom": 57, "magnetic_order": "none"}, "notes_on_the_results": {"notes": ["Without the coupling, neither edge is a threefold level that lies clear of the other bands, so no split-off energy is given.", "Spins at the valence edge: the band's two branches lie within 1 meV of each other. The edge is a valley away from the k-points at which time reversal makes them meet, so it has no linear coefficient.", "Spins at the conduction edge: the band's two branches lie within 1 meV of each other. Near A they part by 2αk, with a linear coefficient α of 0.07 eV Å across [0 0 1] and next to nothing along it. The spins point towards the point or away from it, in a radial pattern. Their component along any one axis makes up at most 50% of their squared length, with each direction of k weighted by its splitting squared. Rashba's pattern makes up 0% of the spins' squared length, with the same weights."]}, "run_times": {"this_property": ["r²SCAN+SOC single point with band energies (9 atoms, 81 k-points, with a search for the band edges over many further k-points): 30 s on 16 vCPUs (AMD EPYC)."]}}